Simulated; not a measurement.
{"formula": "K2YAcSe4", "space_group": "P2/m", "property": "band gap", "method": {"name": "HSE06, without phonons or spin–orbit coupling, but for the values that name the coupling", "program": "dft", "known_error": "In our tests on 150 semiconductors to which it gave 1 to 4 eV, HSE06 missed the measured gap by 0.3 eV on average, and was up to about 1 eV too narrow in ionic ones."}, "notes": ["The change that spin–orbit coupling makes to the gap is from HSE06 made self-consistent with it.", "In our tests on 16 gaps under 4 eV, HSE06 with the coupling was 0.2 eV narrower than measured on average, and it can be 1 eV narrower in an ionic crystal.", "Coordinates of k are in the reciprocal axes of the conventional cell."], "structure": {"cell": {"a": 7.579, "b": 4.365, "c": 7.981, "beta": 108.37}, "sites": [["K", "1a", 0, 0, 0], ["K", "1e", 0.5, 0.5, 0], ["Y", "1f", 0, 0.5, 0.5], ["Ac", "1g", 0.5, 0, 0.5], ["Se", "2m", 0.2208, 0, 0.7104], ["Se", "2n", 0.2422, 0.5, 0.2816]], "relaxed_in": "r²SCAN+rVV10", "starting_structure": "a calculated one from the Alexandria database"}, "values": {"band_gap_eV": 2.94, "gap_type": "indirect", "valence_top_at": "Γ", "conduction_bottom_at": "zone-boundary point k = (0.5, 0.5, −0.5)", "least_direct_gap_eV": 2.97, "least_direct_gap_at": "Γ", "band_gap_with_spin_orbit_eV": 2.78, "least_direct_gap_with_spin_orbit_eV": 2.81}, "ground_state": {"method": "r²SCAN+rVV10", "program": "dft", "energy_above_hull_meV_per_atom": 23, "band_gap_eV": 2.46, "band_gap_with_spin_orbit_eV": 2.32, "magnetic_order": "none"}, "run_times": {"this_property": ["HSE06 single point with band energies (8 atoms, 48 k-points, bands at 6 k-points): 26 s on 16 vCPUs (Intel Xeon).", "HSE06 single point (8 atoms, 16 k-points): 13 s on 16 vCPUs (Intel Xeon).", "HSE06+SOC single point (8 atoms, 16 k-points): 4.5 min on 32 vCPUs (Intel Xeon).", "Together these used 2.6 vCPU-hours."]}}